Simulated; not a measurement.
{"formula": "KZnSb", "space_group": "P-6m2", "property": "Pockels effect", "method": {"name": "r²SCAN perturbation theory for χ⁽²⁾, the Raman tensors and the Born charges, and r²SCAN+rVV10 finite displacements for the vibrations at Γ, in a clamped cell at 0 K and at low optical frequency", "program": "The DFT code, with our own scripts for combining those by Veithen, Gonze and Ghosez's formula", "known_error": "In our tests on three crystals whose gaps in r²SCAN are under 1.5 eV, CdSe's r was 0.9 times the measured one, GaAs's 1.4 times, and CuCl's had the wrong sign."}, "notes": ["r is in Voigt's notation, with x along a and z along c. Symmetry gives the entries that aren't listed, and all change sign in the inverted crystal.", "Each largest value is over all polarisations of the light and directions of the field. The field's sense, which isn't given, is the one that makes r positive, and its parts' signs follow that.", "A field E changes the refractive index n by −n³rE/2.", "The values leave out spin–orbit coupling.", "The remaining notes are on the crystal's structure and ground state.", "A real form can lie above another if it is made at high pressure or temperature. DFT can also misrank two forms, as r²SCAN puts rutile above anatase, and hcp Co above bcc.", "Without spin–orbit coupling, a narrow gap in r²SCAN+rVV10 of a compound of Sb, Te, Hg or Tl can be too wide as well as too narrow.", "With spin–orbit coupling a gap in r²SCAN+rVV10 is usually too narrow, so it needn't be nearer the real one than the gap without."], "values": {"largest_r_pm_per_V": 3.97, "largest_n3r_pm_per_V": 159, "largest_n3r_over_the_permittivity_along_the_field_pm_per_V": 10.6, "of_the_largest_r": {"light_polarised": "along a", "field": "at θ = 90° from z and φ = 90° from x", "electrons_part_pm_per_V": 4.73, "ions_part_pm_per_V": -0.76, "clamped_permittivity_along_the_field": 15.2, "vibrations_that_give_most": [{"frequency_cm-1": 215, "part_pm_per_V": -1.1, "kinetic_energy": "65% on Zn and 35% on Sb"}, {"frequency_cm-1": 92, "part_pm_per_V": 0.33, "kinetic_energy": "83% on K and 11% on Sb"}]}, "of_the_largest_n3r_over_the_permittivity": {"light_polarised": "along a", "field": "at θ = 57° from z and φ = 90° from x", "refractive_index": 3.424, "r_pm_per_V": 3.34, "electrons_part_pm_per_V": 3.98, "ions_part_pm_per_V": -0.64, "clamped_permittivity_along_the_field": 12.6, "vibrations_that_give_most": [{"frequency_cm-1": 215, "part_pm_per_V": -0.92, "kinetic_energy": "65% on Zn and 35% on Sb"}, {"frequency_cm-1": 92, "part_pm_per_V": 0.28, "kinetic_energy": "83% on K and 11% on Sb"}]}, "r_pm_per_V": {"r22": -3.97}, "electrons_parts_pm_per_V": {"r22": -4.73}, "ions_parts_pm_per_V": {"r22": 0.76}, "refractive_indices_for_light_polarised": {"across c": 3.424, "along c": 2.049}}, "structure": {"cell": {"a": 4.493, "c": 5.282}, "sites": [["K", "1a", 0, 0, 0], ["Zn", "1d", "1/3", "2/3", 0.5], ["Sb", "1f", "2/3", "1/3", 0.5]], "relaxed_in": "r²SCAN+rVV10", "starting_structure": "a calculated one from the Materials Project"}, "ground_state": {"method": "r²SCAN+rVV10", "program": "dft", "energy_above_hull_meV_per_atom": 13, "magnetic_order": "none"}, "notes_on_the_results": {"notes": ["The electrons' response keeps r²SCAN's own gap, which is about 0.9 eV on its k-mesh, though a mesh can miss the band edges. The cell is clamped, as above its acoustic resonances, so the part that a piezoelectric strain adds is left out.", "The product n³r is largest for about the same light and field as r.", "The remaining notes are on the crystal's structure and ground state.", "The crystal lies 13 meV per atom above another structure of this formula, a measured one (COD 7221375) in space group P6_3/mmc."]}, "run_times": {"this_property": ["r²SCAN DFPT Raman tensors and χ⁽²⁾ with their ground state (3 atoms, 5×5×5 k-mesh, 1,210-point k-mesh for the density and further k-points of its own for the field's response): 3.0 min on 16 vCPUs (Intel Xeon).", "r²SCAN+rVV10 finite-difference Γ-point phonons with their ground state (3 atoms, 294 k-points): 59 s on 4 vCPUs (Intel Xeon).", "r²SCAN DFPT permittivity and Born charges with their ground state (3 atoms, 294 k-points, 968-point k-mesh for the density and further k-points of its own for the field's response): 1.8 min on 4 vCPUs (Intel Xeon).", "Together these used 59 vCPU-minutes."]}}